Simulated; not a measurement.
{"formula": "PbGa2Sb2O7", "space_group": "R32", "property": "refractive index and optical absorption", "method": {"name": "r²SCAN by independent particles, moved to HSE06's gap, without excitons, local fields, phonons or spin–orbit coupling", "program": "dft", "known_error": "In our tests on 54 crystals with direct gaps over 1.2 eV, it missed the refractive index measured below the gap by 3% on average, while Abbe numbers were about a quarter too high, and absorption near the edge was often only half the measured."}, "notes": ["The onsets share the error of HSE06's gap. In our tests on 31 oxides and halides of Zn, Cd, Ga, In, Ge, Sn or Sb, HSE06's gap was nearly always narrower than the measured one, by 0.55 eV on average.", "Coordinates of k are in the reciprocal axes of the conventional cell.", "The remaining notes are on the crystal's structure and ground state.", "The gap in r²SCAN is typically 20 to 30% too narrow, by our tests."], "caution": "Some of these results are doubtful; see the notes after them.", "structure": {"cell": {"a": 5.452, "c": 23.864}, "sites": [["Pb", "3a", 0, 0, 0], ["Ga", "6c", 0, 0, 0.4247], ["Sb", "6c", 0, 0, 0.2231], ["O", "3b", 0, 0, 0.5], ["O", "18f", 0.0102, 0.6234, 0.9342]], "relaxed_in": "r²SCAN", "starting_structure": "a calculated one, made by putting other elements into a structure from the Materials Project or the Crystallography Open Database and relaxing it with the learned potential PET-OMat"}, "values": {"refractive_index_at_long_wavelengths": 1.97, "electronic_permittivity": 3.89, "refractive_index_at_589_nm": 2.03, "refractive_index_at_589_nm_by_polarisation": {"across c": 2.06, "along c": 1.98}, "birefringence_at_long_wavelengths": 0.067, "birefringence_at_589_nm": 0.077, "abbe_number": 22, "onset_of_direct_absorption_at_1_per_μm_eV": 4.44, "onset_above_band_gap_eV": 0.75, "onset_of_direct_absorption_at_10_per_μm_eV": 4.47, "direct_absorption_at_589_nm_per_μm": 0, "efficiency_of_an_ideal_solar_cell_0.5_μm_thick_by_direct_absorption_percent": 0.0}, "ground_state": {"method": "r²SCAN", "program": "dft", "energy_above_hull_meV_per_atom": 48, "magnetic_order": "none"}, "notes_on_the_results": {"notes": ["Every transition is moved up by 0.80 eV, which makes the least direct gap 4.44 eV, as in HSE06. The band gap in HSE06 is 3.69 eV, and without phonons nothing is absorbed between the two.", "The transition across r²SCAN's least direct gap, at a point near k = (0.34, 0.32, 0.5), is allowed: its Kane energy 2|p|²/m is 1.05 eV, as a mean over polarisations (1.4 across c and 0.40 along c). Another strong transition lies only 0.07 eV higher, and isn't counted.", "Up to 11 eV, the mean ε₂, smoothed by 0.1 eV, has peaks of 4.0 at 5.3 eV, 4.9 at 6.3 eV and 2.7 at 10.4 eV.", "Spin–orbit coupling, which is left out, narrows the least direct gap by 0.37 eV, and may move the onsets by as much."]}, "run_times": {"this_property": ["HSE06 single point with band energies (12 atoms, 36 k-points, bands at 6 k-points): 26 s on 16 vCPUs (Intel Xeon).", "r²SCAN single point with independent-particle optics (12 atoms, 108 k-points, 98 bands, k·p interpolation between the k-points): 61 s on 4 vCPUs (Intel Xeon).", "r²SCAN single point with independent-particle optics (12 atoms, 108 k-points, 1 k-point for the optics, 24 empty bands): 16 s on 4 vCPUs (Intel Xeon).", "Together these used 12 vCPU-minutes."]}}